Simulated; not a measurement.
{"formula": "CsYSnI6", "space_group": "P312", "property": "Bader charges", "method": {"name": "r²SCAN+rVV10, with Bader's analysis of the density", "program": "our DFT code", "known_error": "In our tests on over 100 crystals, our DFT code's and VASP's mean charges of an element differed by 0.01 e in the median, and by about 0.3 e at most, in perchlorates, where our DFT code's match a calculation with all the electrons."}, "notes": ["A Bader charge is not an oxidation state: in a salt it's usually smaller, and in an alloy it also counts how the atoms share the space.", "Our own script averages the atoms' charges, and gives any maximum of the density on a bond between two like atoms of a non-metal or metalloid to those atoms.", "The values leave out spin–orbit coupling.", "The remaining notes are on the crystal's structure and ground state.", "The gap of a halide in r²SCAN+rVV10 is typically 25 to 35% too narrow, by our tests.", "With spin–orbit coupling a gap in r²SCAN+rVV10 is usually too narrow, so it needn't be nearer the real one than the gap without."], "values": {"mean_charges_e": {"Cs": 0.84, "Y": 1.98, "Sn": 1.01, "I": -0.64}, "mean_basin_volumes_Å3": {"Cs": 41.6, "Y": 16.1, "Sn": 25.1, "I": 55.8}}, "structure": {"cell": {"a": 8.068, "c": 7.876}, "sites": [["Cs", "1a", 0, 0, 0], ["Y", "1d", "1/3", "2/3", 0.5], ["Sn", "1f", "2/3", "1/3", 0.5], ["I", "6l", 0.0121, 0.3879, 0.2709]], "relaxed_in": "r²SCAN+rVV10", "starting_structure": "a calculated one from the Alexandria database"}, "ground_state": {"method": "r²SCAN+rVV10", "program": "our DFT code", "energy_above_hull_meV_per_atom": 44, "magnetic_order": "none"}, "notes_on_the_results": {"notes": ["The basins leave out 6% of the cell, where the density is under 0.001 electrons per bohr³."]}, "run_times": {"this_property": ["Our DFT code, r²SCAN+rVV10 single point with Bader charges (9 atoms, 5×5×5 k-mesh): 41 s on 4 vCPUs (Intel Xeon)."]}}